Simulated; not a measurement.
{"formula": "SrTe", "space_group": "Fm-3m", "property": "formation and cohesive energy", "units": {"formation energy": "eV per atom", "cohesive energy": "eV per atom"}, "notes": ["These energies are for 0 K, without zero-point motion, and without spin–orbit coupling unless their method names it.", "The starting structure is a calculated one from the Materials Project, with 2 atoms in the primitive cell.", "A method without structure_from relaxed the crystal itself. Its time sums all of its runs on this crystal, with any search of magnetic orders. A method with structure_from starts from that ground state, whose runs its time leaves out, and so does one with relaxed_again_from, which then relaxes the crystal by its own method. Runs on elements and free atoms, which many crystals share, are mostly left out too. Machines differ, so like runs' times can differ severalfold. K-points are counted before symmetry."], "calculated": {"the local density approximation": [{"method": "LDA", "program": "our DFT code", "notes": ["Its PAW files were made for PBE, and in tests two programs' LDA formation energies typically differed by 0.01 eV per atom, and by 0.02 in oxides."], "values": {"formation energy": -1.784}, "vCPU_hours": 0.013, "longest_run": "Our DFT code, LDA relaxation (2 atoms, 5×5×5 k-mesh, 5 steps): 5 s on 4 vCPUs (Intel Xeon)"}], "GGAs": [{"method": "AM05", "program": "VASP 6.6.1", "values": {"formation energy": -1.707}}, {"method": "BLYP", "program": "our DFT code", "values": {"formation energy": -1.867}, "vCPU_hours": 0.017, "longest_run": "Our DFT code, BLYP relaxation (2 atoms, 5×5×5 k-mesh, 5 steps): 5 s on 4 vCPUs (Intel Xeon)"}, {"method": "PBE", "program": "VASP 6.6.1", "values": {"formation energy": -1.746}}, {"method": "PBE", "program": "our DFT code", "values": {"formation energy": -1.75}, "vCPU_hours": 0.012, "longest_run": "Our DFT code, PBE relaxation (2 atoms, 5×5×5 k-mesh, 4 steps): 3 s on 4 vCPUs (AMD EPYC)"}, {"method": "PBEsol", "program": "our DFT code", "values": {"formation energy": -1.742}, "vCPU_hours": 0.016, "longest_run": "Our DFT code, PBEsol relaxation (2 atoms, 8×8×8 k-mesh, 3 steps): 5 s on 4 vCPUs (Intel Xeon)"}, {"method": "PBEsol", "program": "VASP 6.6.1", "values": {"formation energy": -1.738}}, {"method": "revPBE", "program": "our DFT code", "values": {"formation energy": -1.744}, "vCPU_hours": 0.013, "longest_run": "Our DFT code, revPBE relaxation (2 atoms, 5×5×5 k-mesh, 4 steps): 3 s on 4 vCPUs (Intel Xeon)", "notes_on_the_results": {"notes": ["Its formation energy is from fcc Sr (space group Fm-3m, ferromagnetic in revPBE, unlike the real metal) and trigonal Te (space group P3_121)."]}}, {"method": "RPBE", "program": "our DFT code", "notes": ["Its formation energy is from fcc Sr (space group Fm-3m, ferromagnetic in RPBE, unlike the real metal) and trigonal Te (space group P3_121)."], "values": {"formation energy": -1.729}, "vCPU_hours": 0.013, "longest_run": "Our DFT code, RPBE relaxation (2 atoms, 5×5×5 k-mesh, 3 steps): 3 s on 4 vCPUs (AMD EPYC)"}], "GGAs with dispersion forces": [{"method": "BEEF-vdW", "program": "VASP 6.6.1", "values": {"formation energy": -1.798}}, {"method": "optB86b-vdW", "program": "VASP 6.6.1", "values": {"formation energy": -1.805}}, {"method": "optB88-vdW", "program": "VASP 6.6.1", "values": {"formation energy": -1.86}}, {"method": "PBE+D3", "program": "our DFT code", "values": {"formation energy": -1.768}, "vCPU_hours": 0.014, "longest_run": "Our DFT code, PBE+D3 relaxation (2 atoms, 8×8×8 k-mesh, 3 steps): 5 s on 4 vCPUs (Intel Xeon)"}, {"method": "rev-vdW-DF2", "program": "VASP 6.6.1", "values": {"formation energy": -1.794}}, {"method": "revPBE+D3", "program": "our DFT code", "values": {"formation energy": -1.763}, "vCPU_hours": 0.016, "longest_run": "Our DFT code, revPBE+D3 relaxation (2 atoms, 5×5×5 k-mesh, 4 steps): 4 s on 4 vCPUs (Intel Xeon)"}, {"method": "rVV10", "program": "VASP 6.6.1", "values": {"formation energy": -1.762}}, {"method": "vdW-DF-cx", "program": "VASP 6.6.1", "values": {"formation energy": -1.787}}, {"method": "vdW-DF2", "program": "VASP 6.6.1", "values": {"formation energy": -1.867}}, {"method": "vdW-DF3-opt2", "program": "VASP 6.6.1", "values": {"formation energy": -1.792}}], "meta-GGAs": [{"method": "LAK", "program": "VASP 6.6.1", "values": {"formation energy": -1.896}}, {"method": "MS2", "program": "VASP 6.6.1", "values": {"formation energy": -1.82}}, {"method": "OFR2", "program": "VASP 6.6.1", "notes": ["In our tests this functional took one or more elements, which it isn't run on, to energies that seem too low by over 0.1 eV per atom. A compound could do the same."], "values": {"formation energy": -1.873}}, {"method": "revTPSS", "program": "VASP 6.6.1", "notes": ["In our tests this functional took one or more elements, which it isn't run on, to energies that seem too low by over 0.1 eV per atom. A compound could do the same."], "values": {"formation energy": -1.85}}, {"method": "r²SCAN", "program": "our DFT code", "values": {"formation energy": -2.041, "cohesive energy": 4.07}, "vCPU_hours": 0.024, "longest_run": "Our DFT code, r²SCAN relaxation (2 atoms, 8×8×8 k-mesh, 3 steps): 5 s on 4 vCPUs (Intel Xeon)"}, {"method": "r²SCAN", "program": "VASP 6.6.1", "values": {"formation energy": -2.04, "cohesive energy": 4.07}}, {"method": "r²SCAN", "program": "ABINIT 10.8.3", "values": {"formation energy": -2.042}}, {"method": "r²SCAN+D3", "program": "our DFT code", "values": {"formation energy": -2.059}, "vCPU_hours": 0.019, "longest_run": "Our DFT code, r²SCAN+D3 relaxation (2 atoms, 5×5×5 k-mesh, 4 steps): 4 s on 4 vCPUs (AMD EPYC)", "notes_on_the_results": {"notes": ["Its formation energy is from fcc Sr (space group Fm-3m, ferromagnetic in r²SCAN+D3, unlike the real metal; the moments lower it by about 8 meV per atom) and trigonal Te (space group P3_121)."]}}, {"method": "r²SCAN+D4", "program": "our DFT code", "values": {"formation energy": -2.045}, "vCPU_hours": 0.023, "longest_run": "Our DFT code, r²SCAN+D4 single point (2 atoms, 5×5×5 k-mesh, spin-polarised): 6 s on 4 vCPUs (Intel Xeon)", "notes_on_the_results": {"notes": ["Its formation energy is from fcc Sr (space group Fm-3m, ferromagnetic in r²SCAN+D4, unlike the real metal; the moments lower it by about 8 meV per atom) and trigonal Te (space group P3_121)."]}}, {"method": "r²SCAN+rVV10", "program": "our DFT code", "values": {"formation energy": -2.04, "cohesive energy": 4.26}, "vCPU_hours": 0.05, "longest_run": "Our DFT code, r²SCAN+rVV10 relaxation (2 atoms, 5×5×5 k-mesh, 4 steps): 17 s on 4 vCPUs (AMD EPYC)", "notes_on_the_results": {"notes": ["Its formation energy is from fcc Sr (space group Fm-3m, ferromagnetic in r²SCAN+rVV10, unlike the real metal; the moments lower it by about 8 meV per atom) and trigonal Te (space group P3_121)."]}}, {"method": "r²SCAN-L", "program": "VASP 6.6.1", "notes": ["In our tests this functional took one or more elements, which it isn't run on, to energies that seem too low by over 0.1 eV per atom. A compound could do the same."], "values": {"formation energy": -1.958}}, {"method": "SCAN", "program": "VASP 6.6.1", "notes": ["Its formation energy is from fcc Sr (space group Fm-3m, ferromagnetic in SCAN, unlike the real metal) and trigonal Te (space group P3_121)."], "values": {"formation energy": -1.933}}, {"method": "r²SCAN+rVV10, corrected for spin–orbit coupling", "program": "our DFT code", "structure_from": "r²SCAN+rVV10", "spin_orbit_shift_from": {"formation energy": "r²SCAN+rVV10+SOC in our DFT code"}, "values": {"formation energy": -2.032}, "vCPU_hours": 0.026, "longest_run": "Our DFT code, r²SCAN+rVV10+SOC single point with band energies (2 atoms, 5×5×5 k-mesh, with a search for the band edges over many further k-points): 16 s on 4 vCPUs (AMD EPYC)", "notes_on_the_results": {"notes": ["Its formation energy is from fcc Sr (space group Fm-3m, ferromagnetic in r²SCAN+rVV10, unlike the real metal; the moments lower it by about 8 meV per atom) and trigonal Te (space group P3_121)."]}}, {"method": "r²SCAN, corrected for spin–orbit coupling", "program": "our DFT code", "structure_from": "r²SCAN", "spin_orbit_shift_from": {"formation energy": "r²SCAN+SOC in our DFT code"}, "values": {"formation energy": -2.032}, "vCPU_hours": 0.019, "longest_run": "Our DFT code, r²SCAN+SOC single point with band energies (2 atoms, 5×5×5 k-mesh, with a search for the band edges over many further k-points): 11 s on 4 vCPUs (Intel Xeon)"}], "hybrid functionals": [{"method": "B3LYP", "program": "our DFT code", "values": {"formation energy": -2.055}, "vCPU_hours": 0.1, "longest_run": "Our DFT code, B3LYP relaxation (2 atoms, 4×4×4 k-mesh, 4 steps): 14 s on 16 vCPUs (AMD EPYC)"}, {"method": "HSE06", "program": "our DFT code", "values": {"formation energy": -1.957}, "vCPU_hours": 0.13, "longest_run": "Our DFT code, HSE06 single point (2 atoms, 4×4×4 k-mesh): 12 s on 16 vCPUs (AMD EPYC)", "notes_on_the_results": {"notes": ["Its formation energy is from fcc Sr (space group Fm-3m, ferromagnetic in the lowest state that our search found in HSE06, unlike the real metal; the moments lower it by about 5 meV per atom) and trigonal Te (space group P3_121)."]}}, {"method": "HSE06", "program": "VASP 6.6.1", "values": {"formation energy": -1.958}}, {"method": "HSE06+D3", "program": "our DFT code", "values": {"formation energy": -2.015}, "vCPU_hours": 0.16, "longest_run": "Our DFT code, HSE06+D3 relaxation (2 atoms, 4×4×4 k-mesh, 4 steps): 20 s on 16 vCPUs (Intel Xeon)", "notes_on_the_results": {"notes": ["Its formation energy is from fcc Sr (space group Fm-3m, ferromagnetic in the lowest state that our search found in HSE06+D3, unlike the real metal; the moments lower it by about 5 meV per atom) and trigonal Te (space group P3_121)."]}}, {"method": "HSEsol", "program": "our DFT code", "values": {"formation energy": -1.968}, "vCPU_hours": 0.12, "longest_run": "Our DFT code, HSEsol relaxation (2 atoms, 4×4×4 k-mesh, 4 steps): 15 s on 16 vCPUs (AMD EPYC)", "notes_on_the_results": {"notes": ["Its formation energy is from fcc Sr (space group Fm-3m, ferromagnetic in the lowest state that our search found in HSEsol, unlike the real metal) and trigonal Te (space group P3_121)."]}}, {"method": "PBE0", "program": "our DFT code", "values": {"formation energy": -1.988}, "vCPU_hours": 0.1, "longest_run": "Our DFT code, PBE0 relaxation (2 atoms, 4×4×4 k-mesh, 3 steps): 14 s on 16 vCPUs (AMD EPYC)"}, {"method": "r²SCAN0", "program": "our DFT code", "values": {"formation energy": -2.156}, "vCPU_hours": 0.15, "longest_run": "Our DFT code, r²SCAN0 relaxation (2 atoms, 4×4×4 k-mesh, 3 steps): 25 s on 16 vCPUs (AMD EPYC)", "notes_on_the_results": {"notes": ["Its formation energy is from fcc Sr (space group Fm-3m, ferromagnetic in the lowest state that our search found in r²SCAN0, unlike the real metal) and trigonal Te (space group P3_121)."]}}, {"method": "r²SCANh", "program": "our DFT code", "values": {"formation energy": -2.091}, "vCPU_hours": 0.11, "longest_run": "Our DFT code, r²SCANh relaxation (2 atoms, 4×4×4 k-mesh, 2 steps): 16 s on 16 vCPUs (Intel Xeon)", "notes_on_the_results": {"notes": ["Its formation energy is from fcc Sr (space group Fm-3m, ferromagnetic in the lowest state that our search found in r²SCANh, unlike the real metal; the moments lower it by about 15 meV per atom) and trigonal Te (space group P3_121)."]}}, {"method": "HSE06, corrected for spin–orbit coupling", "program": "our DFT code", "structure_from": "HSE06", "spin_orbit_shift_from": {"formation energy": "r²SCAN+SOC in our DFT code"}, "values": {"formation energy": -1.948}, "vCPU_hours": 0.048, "longest_run": "Our DFT code, r²SCAN+SOC single point with band energies (2 atoms, 5×5×5 k-mesh, with a search for the band edges over many further k-points): 10 s on 4 vCPUs (AMD EPYC)", "notes_on_the_results": {"notes": ["Its formation energy is from fcc Sr (space group Fm-3m, ferromagnetic in the lowest state that our search found in HSE06, unlike the real metal; the moments lower it by about 5 meV per atom) and trigonal Te (space group P3_121)."]}}]}, "notes_on_the_results": {"notes_on_several_methods": [{"methods": ["r²SCAN", "r²SCAN, corrected for spin–orbit coupling"], "note": "Its formation energy is from fcc Sr (space group Fm-3m, ferromagnetic in r²SCAN, unlike the real metal; the moments lower it by about 8 meV per atom) and trigonal Te (space group P3_121)."}]}}